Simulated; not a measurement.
{"material": "amorphous Ti₆₁Ta₃₉ oxide", "family": "optical oxide films and glasses", "design": {"base": "Ta", "second": "Ti", "second_percent": 61, "third": null, "third_percent": 0, "fourth": null, "fourth_percent": 0}, "nominal_atomic_percent": {"O": 68.7, "Ta": 12.21, "Ti": 19.09}, "method": "One cell of this glass, which learned potentials quenched from the melt and DFT then relaxed. One cell's values scatter about the glass's. Springs kept the hot anions from pairing. So fast a quench leaves more disorder than a real glass has, and the composition may really crystallise or unmix. VASP then calculated the cells in r²SCAN+rVV10 at one k-point, without spin. A cell counts as relaxed if no force is over 0.15 eV/Å. A learned potential proposes how the ions follow a strain or a field, and directions in which it slides are pinned. That can leave one cell's modulus a fifth too high. The moduli are Voigt's averages, an upper bound. Neighbours are counted within 1.32 times the cation's usual distance to its three nearest anions, and their means are over the cations. The mean bond length averages each kind of bond's median. The formation energy is from the elements' crystals and molecules, whose runs had their own cutoff and k-meshes, with no correction. The electrons' responses are plain r²SCAN's. The spectrum is of independent electrons on a finer mesh, with the empty bands raised by HSE06's shift. Tauc's line is fitted where α is 30,000 to 200,000 per cm, and no gap is given where it ends well below the cells' lowest transitions. The index is at 633 nm, from ε∞ in a finite field, with that spectrum's dispersion.", "check_against_measurements": {"summary": "Against measurements on dense films and bulk glasses of oxides and oxynitrides, this method's mean error, and its root-mean-square error in a change, were: density 1% low and 5% (45 cases); Young's modulus 18% low and 21% (29 cases); index 1% high and 3% (34 cases); dielectric constant κ 3% low and 37% (76 cases); Tauc gap 13% low and 23% (31 cases, and 1 with no value). Over amorphous materials of all sorts, they were 1% high and 2% for 50 bond lengths, and 1% high and 13% for 53 coordination numbers. No formation energy or thermal conductivity was compared.", "properties": {"density": {"bar": "met", "least_change_taken_as_resolved": "12%"}, "Young's modulus": {"bar": "missed, with an error in a change of 21% (23% among films), against a bar of 11% and 64% for predicting no change", "least_change_taken_as_resolved": "26%"}, "refractive index": {"bar": "missed, with an error in a change of 4.1% among films, against a bar of 3.5% and 19% for predicting no change", "least_change_taken_as_resolved": "7%"}, "dielectric constant κ": {"bar": "missed, with an error in a change of 37% (45% among films), against a bar of 15% and 90% for predicting no change", "least_change_taken_as_resolved": "57%"}, "Tauc gap": {"bar": "missed, with an error in a change of 23%, against a bar of 9% and 39% for predicting no change", "least_change_taken_as_resolved": "26%"}, "mean bond length": {"bar": "missed, with an error in a change of 2.7% among films, against a bar of 2% and 22% for predicting no change", "least_change_taken_as_resolved": "4%"}, "mean coordination number": {"bar": "missed, with an error in a change of 13% (15% among films), against a bar of 10% and 69% for predicting no change", "least_change_taken_as_resolved": "17%"}}}, "atoms_in_the_cell": {"O": 68, "Ta": 12, "Ti": 19}, "density_g_per_cm3": 5.481, "youngs_modulus_gpa": 85.058, "mean_coordination": 5.516, "mean_bond_length_angstrom": 1.937, "formation_energy_ev_per_atom": -3.164, "static_dielectric_constant": 22.008, "refractive_index": 2.252, "tauc_gap_ev": 4.249, "bulk_modulus_gpa": 72.483, "shear_modulus_gpa": 32.604, "electronic_dielectric_constant": 4.812, "hse06_gap_between_levels_at_gamma_ev": 4.25, "failures": [], "structure_from_the_learned_potential": {"cubic_cell_side_angstrom": 10.86, "positions_angstrom": {"O": [[7.242, 5.777, 1.176], [10.319, 9.543, 1.1], [3.624, 7.985, 4.491], [4.457, 0.048, 1.869], [8.534, 9.73, 3.469], [10.596, 3.972, 9.57], [7.375, 2.549, 2.903], [4.675, 7.0, 2.05], [3.262, 5.245, 3.477], [5.87, 9.024, 3.206], [2.578, 2.592, 4.919], [7.293, 8.289, 1.275], [6.197, 5.044, 3.236], [1.561, 4.312, 0.953], [1.117, 6.76, 3.68], [6.299, 2.243, 8.826], [2.661, 4.36, 9.111], [8.061, 4.782, 9.524], [6.578, 3.421, 0.755], [6.15, 9.178, 8.58], [1.147, 8.83, 8.167], [2.033, 10.778, 0.574], [5.846, 0.786, 0.073], [2.065, 6.741, 1.061], [8.706, 1.661, 10.384], [6.052, 6.871, 9.993], [10.711, 5.125, 5.834], [8.909, 2.455, 7.917], [2.363, 6.539, 6.583], [4.744, 9.315, 10.857], [5.809, 8.624, 5.843], [4.897, 5.667, 5.585], [3.605, 2.409, 7.634], [7.814, 0.165, 7.944], [7.504, 0.016, 5.469], [0.365, 3.013, 3.491], [3.731, 2.03, 10.496], [5.05, 0.33, 6.974], [8.296, 8.644, 6.405], [4.662, 2.835, 2.743], [3.975, 0.147, 4.588], [2.643, 8.985, 2.511], [1.946, 0.588, 6.33], [10.312, 10.514, 7.196], [8.778, 4.598, 3.842], [0.977, 6.294, 9.414], [3.942, 8.062, 7.712], [3.324, 7.04, 9.772], [4.389, 4.775, 0.043], [8.308, 2.268, 5.167], [5.148, 2.851, 5.385], [10.003, 0.514, 4.824], [7.853, 4.564, 6.635], [10.607, 2.494, 6.096], [9.465, 6.897, 0.108], [9.433, 8.956, 9.3], [7.561, 7.107, 3.918], [5.656, 4.542, 8.687], [9.608, 6.686, 8.002], [1.236, 0.449, 3.252], [9.463, 4.143, 1.345], [3.069, 10.635, 9.02], [0.007, 7.974, 5.956], [9.647, 1.085, 2.299], [6.879, 0.378, 2.375], [0.323, 1.91, 0.559], [7.667, 10.119, 10.743], [0.624, 1.164, 8.876]], "Ta": [[9.846, 8.599, 7.454], [8.372, 0.869, 3.601], [0.926, 1.681, 4.767], [7.402, 8.789, 4.593], [9.98, 5.801, 9.572], [0.462, 0.2, 1.563], [9.033, 0.977, 6.563], [2.765, 7.071, 2.704], [4.731, 4.299, 4.085], [9.231, 4.002, 5.494], [4.165, 3.277, 9.153], [3.936, 1.533, 5.931]], "Ti": [[8.948, 8.727, 0.176], [6.208, 5.159, 10.539], [6.248, 9.92, 1.173], [6.369, 10.038, 7.054], [7.816, 4.227, 2.191], [6.411, 6.98, 2.379], [7.293, 0.864, 9.679], [2.605, 5.414, 10.691], [4.068, 9.77, 3.321], [2.219, 7.325, 8.304], [10.267, 2.239, 9.622], [3.697, 0.182, 10.752], [0.888, 6.53, 5.418], [0.218, 3.439, 1.693], [1.563, 10.741, 8.005], [5.879, 1.99, 1.749], [7.364, 3.735, 8.22], [4.307, 7.3, 5.976], [4.914, 8.13, 9.446]]}}, "structure_relaxed_by_dft": {"cubic_cell_side_angstrom": 10.809, "positions_angstrom": {"O": [[7.196, 5.816, 1.185], [10.386, 9.045, 1.141], [3.475, 7.984, 4.431], [4.24, 10.651, 1.89], [8.519, 9.567, 3.405], [10.48, 3.901, 9.253], [7.919, 2.452, 2.396], [4.544, 7.069, 2.101], [3.233, 5.13, 3.357], [5.809, 8.996, 3.246], [2.676, 2.65, 4.894], [7.188, 8.272, 1.284], [6.126, 5.008, 3.212], [1.771, 4.338, 1.045], [1.019, 6.517, 3.711], [6.171, 2.321, 8.886], [2.61, 4.363, 9.099], [7.938, 4.819, 9.35], [6.62, 3.522, 0.691], [6.158, 9.214, 8.595], [1.084, 8.786, 8.122], [1.899, 10.768, 0.557], [5.768, 0.849, 0.2], [1.998, 6.794, 1.076], [8.687, 1.773, 10.047], [6.028, 6.902, 9.94], [10.528, 5.006, 5.898], [8.434, 2.652, 7.29], [2.251, 6.532, 6.569], [4.771, 9.316, 10.808], [5.709, 8.591, 5.825], [4.777, 5.677, 5.527], [3.55, 2.412, 7.646], [7.774, 0.259, 7.897], [7.489, 10.789, 5.394], [0.328, 3.003, 3.553], [3.632, 2.02, 10.483], [5.071, 0.363, 7.001], [8.177, 8.616, 6.436], [4.863, 2.723, 2.801], [4.093, 0.154, 4.605], [2.189, 8.954, 2.616], [2.019, 0.616, 6.336], [10.235, 10.5, 7.154], [8.715, 4.572, 3.819], [0.966, 6.264, 9.445], [3.894, 8.021, 7.672], [3.305, 7.07, 9.759], [4.409, 4.768, 10.806], [8.343, 2.187, 4.812], [5.227, 2.892, 5.481], [10.051, 0.44, 4.742], [7.615, 4.802, 6.437], [10.503, 2.382, 6.138], [9.268, 6.844, 0.023], [9.288, 8.956, 9.258], [7.479, 7.049, 3.906], [5.496, 4.631, 8.526], [9.609, 6.669, 7.957], [1.477, 0.471, 3.437], [9.614, 4.412, 1.24], [3.084, 10.513, 9.035], [10.713, 7.948, 5.861], [9.976, 0.561, 2.171], [6.794, 0.41, 2.5], [0.357, 2.166, 0.684], [7.673, 10.215, 0.034], [0.695, 1.112, 8.906]], "Ta": [[9.78, 8.609, 7.451], [8.597, 0.758, 3.371], [0.989, 1.712, 4.794], [7.347, 8.744, 4.589], [9.899, 5.717, 9.5], [0.846, 10.227, 1.939], [8.953, 0.972, 6.4], [2.653, 6.919, 2.752], [4.709, 4.223, 4.083], [9.031, 3.904, 5.554], [4.149, 3.287, 9.166], [3.972, 1.57, 5.971]], "Ti": [[8.869, 8.652, 0.216], [6.251, 5.183, 10.458], [6.194, 9.903, 1.254], [6.374, 9.991, 7.034], [8.003, 4.315, 2.138], [6.315, 6.956, 2.405], [7.233, 0.895, 9.607], [2.616, 5.441, 10.63], [3.967, 9.701, 3.413], [2.155, 7.284, 8.299], [10.457, 2.225, 9.861], [3.659, 0.211, 10.762], [0.727, 6.433, 5.464], [0.358, 3.582, 1.783], [1.59, 10.686, 7.995], [6.103, 2.066, 1.698], [7.13, 3.886, 7.988], [4.223, 7.303, 5.946], [4.882, 8.147, 9.401]]}}, "run_times": ["melt and quench on the learned potential PET-MAD-S 1.6 (99 atoms): 8,583 s on 4 vCPUs (AMD EPYC).", "r²SCAN+rVV10 relaxation in VASP, 6 runs (99 atoms): 560 to 6,851 s each on 16 vCPUs (AMD EPYC, Intel Xeon).", "r²SCAN response to a field in VASP, 4 runs (99 atoms): 986 to 2,156 s each on 16 vCPUs (AMD EPYC, Intel Xeon).", "r²SCAN+rVV10 force constants in VASP, 4 runs (99 atoms): 623 to 2,097 s each on 16 vCPUs (AMD EPYC, Intel Xeon).", "r²SCAN+rVV10 elastic constants in VASP, 6 runs (99 atoms): 1,019 to 1,983 s each on 16 vCPUs (AMD EPYC, Intel Xeon).", "HSE06 levels in VASP, 4 runs (99 atoms): 167 to 314 s each on 16 vCPUs (AMD EPYC, Intel Xeon).", "r²SCAN optical spectrum in VASP, 4 runs (99 atoms): 565 to 1,116 s each on 16 vCPUs (AMD EPYC, Intel Xeon).", "melt and quench on the learned potential PET-MAD-S 1.6 (with VASP's single points, to correct its pressure), 5 runs (99 atoms): 10,974 to 11,655 s each on 4 vCPUs (AMD EPYC)."]}